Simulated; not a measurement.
{"formula": "BaMgGaSn2", "space_group": "I-4m2", "property": "electric field gradients and quadrupole couplings", "method": {"name": "r²SCAN", "program": "dft", "known_error": "In our tests on 74 crystals, 83 quadrupole couplings of various elements lay typically 10% from the measured ones, and within 25% four times in five, though small ones can be far off."}, "notes": ["The gradients are for atoms at rest. Vzz is the tensor's principal value of largest size. A coupling is the size of eQVzz/h, for the isotope's tabulated quadrupole moment Q (Stone, IAEA, INDC(NDS)-0833, 2021).", "Spin–orbit coupling is left out, which can move the gradients at and beside Sn. In our tests it moved some heavy elements' by next to nothing, and Bi's in Bi₂Se₃ by over half.", "The remaining notes are on the crystal's structure and ground state.", "r²SCAN puts grey tin, the reference for Sn, about 0.1 eV per atom too far below white tin, the metal (against the real difference in Mehl et al., arXiv:2010.07168). So a metal's formation energy can be about 0.1 eV too high for each Sn atom, as our fit to measured intermetallics also finds, with a wide scatter. That changes its energy above the hull only where elemental Sn is a competing phase."], "caution": "Some of these results are doubtful; see the notes after them.", "values": {"sites": {"Ba": {"Vzz_1e21_V_per_m2": 4.31, "asymmetry": 0.0, "isotope": "137Ba", "quadrupole_coupling_size_MHz": 24.6, "highest_NQR_line_MHz": 12.3}, "Mg": {"Vzz_1e21_V_per_m2": -0.66, "asymmetry": 0.0, "isotope": "25Mg", "quadrupole_coupling_size_MHz": 3.17, "highest_NQR_line_MHz": 0.95}, "Ga": {"Vzz_1e21_V_per_m2": -0.3, "asymmetry": 0.0, "Vzz_axis": "along c", "isotope": "69Ga", "quadrupole_coupling_size_MHz": 1.22, "highest_NQR_line_MHz": 0.611}, "Sn": {"Vzz_1e21_V_per_m2": -20.8, "asymmetry": 0.28}}}, "structure": {"cell": {"a": 4.77, "c": 12.584}, "sites": [["Ba", "2a", 0, 0, 0], ["Mg", "2c", 0, 0.5, 0.25], ["Ga", "2d", 0, 0.5, 0.75], ["Sn", "4e", 0, 0, 0.3793]], "relaxed_in": "r²SCAN", "starting_structure": "a calculated one from the Alexandria database"}, "ground_state": {"method": "r²SCAN", "program": "dft", "energy_above_hull_meV_per_atom": 64, "magnetic_order": "none"}, "notes_on_the_results": {"notes": ["By Löwdin's projections, Ga's p orbital along the axis of Vzz holds 0.70 electrons, and the two across it 0.76 each on average. These counts move charge from anions to cations, so they compare only between sites with like neighbours, and to about 0.03 electron. In our tests an imbalance of under 0.2 electron followed the gradient poorly.", "At Ba, Mg and Sn, a coarser mesh of k-points may change the gradient by up to a quarter, or by 0.04 × 10²¹ V/m² where it is small."]}, "run_times": {"this_property": ["r²SCAN single point with electric field gradients (5 atoms, 3,087 k-points): 11 s on 16 vCPUs (AMD EPYC).", "r²SCAN single point with electric field gradients (5 atoms, 1,600 k-points): 25 s on 4 vCPUs (AMD EPYC).", "r²SCAN single point (5 atoms, 800 k-points): 35 s on 4 vCPUs (Intel Xeon).", "Together these used 6.9 vCPU-minutes."]}}